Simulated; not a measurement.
{"formula": "Ba8PdZn2", "space_group": "C2/m", "property": "electric field gradients and quadrupole couplings", "method": {"name": "r²SCAN+rVV10", "program": "dft", "known_error": "In our tests on 74 crystals, none a known magnet or with a U, 83 quadrupole couplings lay typically 10% from the measured ones, but small ones can be far off, and in four salts with nearly degenerate d orbitals Fe's Mössbauer splittings were mostly 1.6 to 3 times too large."}, "notes": ["The gradients are those of the magnetic state, whose order, uneven filling of the orbitals or slight distortion can give a site a gradient or an asymmetry that the structure's symmetry forbids.", "The remaining notes are on the crystal's structure and ground state.", "r²SCAN+rVV10 can give a metal moments that are too large, or that the real one lacks, and can choose the wrong order."], "caution": "Some of these results are doubtful; see the notes after them.", "values": {"sites": null}, "structure": {"cell": {"a": 15.651, "b": 8.398, "c": 8.474, "beta": 90.55}, "sites": [["Ba", "4i", 0.1972, 0, 0.1057], ["Ba", "4i", 0.2918, 0, 0.594], ["Ba", "8j", 0.0378, 0.2511, 0.7477], ["Pd", "2a", 0, 0, 0], ["Zn", "4i", 0.0878, 0, 0.4569]], "relaxed_in": "r²SCAN+rVV10", "starting_structure": "a calculated one from the Alexandria database"}, "ground_state": {"method": "r²SCAN+rVV10", "program": "dft", "energy_above_hull_meV_per_atom": 63, "magnetic_order": "ferrimagnetic", "kind_of_order_is_decided_in_this_method": false}, "notes_on_the_results": {"notes": ["The gradients are for atoms at rest. Vzz is the tensor's principal value of largest size, in 10²¹ V/m², and η its asymmetry. C_Q is the size of eQVzz/h, for ⁶⁷Zn, which has spin 5/2 and Q = +122 mb (Stone, IAEA, INDC(NDS)-0833, 2021). A site's number counts its element's sites in the structure's order. None is given as a value, since a gradient at Zn didn't settle.", "The gradient at Zn didn't settle, since its Vzz of about +3.54 changes by 1.13 on a coarser mesh of k-points.", "Vzz at other sites: Ba1 −4.54, Ba2 +6.01, Ba3 +2.99 (with η = 0.98, so of unsure sign), Pd +3.05 (with η = 0.88, so of unsure sign). Vzz at Ba1 and Ba3 is unsure, since it changes much with the k-points.", "At another element's site that isn't called unsure, a coarser mesh of k-points may change the gradient by up to a quarter, or by 0.04 × 10²¹ V/m² where it is small.", "The remaining notes are on the crystal's structure and ground state.", "The magnetic order is undecided, since a rougher run with opposed spins, which are slight within the atomic spheres, ended near or below parallel spins and wasn't followed up."]}, "run_times": {"this_property": ["r²SCAN+rVV10 single point with electric field gradients, 2 runs (11 atoms, spin-polarised): 19 min (180 k-points) and 48 min (320 k-points) on 16 vCPUs (AMD EPYC)."]}}